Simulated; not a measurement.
{"formula": "LaScAu2Ga2", "space_group": "P-3m1", "property": "orbital make-up of the electronic states", "method": {"name": "r²SCAN, with Löwdin's projections of the states", "program": "our DFT code", "known_error": "In our tests on 61 crystals, our DFT code and VASP agreed within 0.05 eV on a centre and 1 point on a share nine times in ten, but another choice of orbitals often changes a share by 10 to 60% of itself, and typically moves a centre by 0.1 eV, or by 0.3 for an early metal's d and 0.7 for a metal's p."}, "notes": ["Our DFT code projects the states on free atoms' orbitals, made orthogonal by Löwdin's method, and our own script averages over energy, so counts and shares are approximate.", "A shell's centre is the mean energy of the middle 80% of its filled states, over all its element's atoms, and its marks are the means around their 10% and 90% points. Its count includes its share of the bonds, so a formally empty shell has one too.", "Energies are from the Fermi level, and states are counted down to −12 eV, or −17 for La 5d, Sc 3d, Ga 4s and Ga 4p. A shell may have gaps between its marks, so its centre is a mean and needn't be a level. Weight in a distant band can pull a mark far out, and the centre too.", "Densities of states are of both spins, and are converged to about 5%, except beside narrow peaks and in dips. Those at the Fermi level are averaged over about 0.1 eV, so beside a steep edge they take in its tail.", "The rest of the states lies in shells that aren't named, such as most elements' outer s, or in no orbital, as between the atoms. Most metals' empty p shells aren't projected on, so their neighbours' counts and shares take in part of that weight.", "The d shells of La and Sc are wide enough to take in part of the neighbours' states, so their weight in the filled states and at the Fermi level can be too high.", "The f shell of La is empty in the free atom, so its count is mixed in from other states, and its weight in the filled states and at the Fermi level depends much on the projection.", "These states are calculated without spin–orbit coupling, which would split Au 5d."], "values": {"filled_shells": {"La 5d": {"electrons_per_atom": 2.0, "centre_eV": -2.33, "lower_mark_eV": -6.5, "upper_mark_eV": -0.3}, "La 4f": {"electrons_per_atom": 0.2, "centre_eV": -1.69, "lower_mark_eV": -5.3, "upper_mark_eV": -0.2}, "Sc 3d": {"electrons_per_atom": 1.8, "centre_eV": -2.33, "lower_mark_eV": -6.5, "upper_mark_eV": -0.3}, "Au 5d": {"electrons_per_atom": 9.5, "centre_eV": -5.22, "lower_mark_eV": -6.2, "upper_mark_eV": -4.2}, "Ga 4s": {"electrons_per_atom": 1.3, "centre_eV": -6.63, "lower_mark_eV": -8.7, "upper_mark_eV": -2.5}, "Ga 4p": {"electrons_per_atom": 2.6, "centre_eV": -2.54, "lower_mark_eV": -6.1, "upper_mark_eV": -0.4}}, "states_at_the_fermi_level_per_eV_per_atom": 0.34, "mean_states_per_eV_per_atom_in_ranges_from_the_fermi_level": {"−1.5 to 0 eV": 0.58, "−0.3 to 0 eV": 0.44, "0 to 0.3 eV": 0.36, "0 to 1.5 eV": 0.56}, "shares_at_the_fermi_level_percent": {"La 5d": 33, "Ga 4p": 29, "Sc 3d": 21, "Au 5d": 7, "La 4f": 3, "Ga 4s": 1, "the rest": 6}, "states_at_the_fermi_level_per_eV_per_atom_of_its_element": {"La 5d": 0.67, "La 4f": 0.062, "Sc 3d": 0.43, "Au 5d": 0.069, "Ga 4s": 0.011, "Ga 4p": 0.29}}, "structure": {"cell": {"a": 4.472, "c": 7.288}, "sites": [["La", "1a", 0, 0, 0], ["Sc", "1b", 0, 0, 0.5], ["Au", "2d", "1/3", "2/3", 0.2994], ["Ga", "2d", "1/3", "2/3", 0.7025]], "relaxed_in": "r²SCAN", "starting_structure": "a calculated one from the Alexandria database"}, "ground_state": {"method": "r²SCAN", "program": "our DFT code", "energy_above_hull_meV_per_atom": 0, "magnetic_order": "none"}, "notes_on_the_results": {"notes": ["Within 1.5 eV of the Fermi level the density of states, per eV and atom and averaged over about 0.1 eV, is highest (0.78) at +0.55 eV. Within 1.5 eV of the Fermi level it is lowest (0.34) at the Fermi level."]}, "run_times": {"this_property": ["Our DFT code, r²SCAN single point with density of states (6 atoms, 405 k-points, 2,601-point k-mesh for the density of states): 11 s on 16 vCPUs (AMD EPYC)."]}}